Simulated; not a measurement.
{"molecule": "PtCl3", "what": "How platinum trichloride ionises, takes up an electron and breaks into ions, in the gas", "formula": "Cl3Pt", "about": "Each species is calculated as one molecule in vacuum, in its lowest form found. Molecules are chosen to fill series, and some have never been made.", "series": ["The ions of MCl3, in the gas", "The ions of PtX3, in the gas", "The ions of PtClₙ, in the gas", "Ions by the loss of Cl from MCl3, in the gas", "Ions by the loss of X from PtX3, in the gas", "Ions by the loss of Cl from PtClₙ, in the gas"], "method": {"program": "PySCF 2.15.1, with density fitting. Our own code converges most of its orbitals, by direct minimisation, moves the atoms, and does some of its sums in a faster order.", "structures": "Relaxed in ωB97X-D3(BJ) and def2-TZVP (def2-SVP on C and H past 12 atoms), with core potentials beyond Kr, and with diffuse s and p functions for an anion. Differences of its forces gave the harmonic vibrations. Hirshfeld's charges and spins rest on spherical, spin-restricted Hartree–Fock atoms in their ground configurations, with fractional fillings.", "search": "A neutral's shapes, conformers and spins were searched with the learned potential OrbMol-v2, and then with DFT. Each ion was relaxed in its likely spins, first in def2-SVP, from the neutral's structure, from forms that the potential proposed and, with up to 8 atoms, from stretched and bent ones. It's the lowest form that any start reached, even if its bonds changed. Other isomers weren't searched for, and may lie lower.", "energies": "Differences of single points on those structures, with all electrons and scalar relativity (X2C), in x2c-TZVPPall with diffuse s, p and d functions (on H, x2c-TZVPall with a diffuse s). Each electronic state is the lowest found in ωB97X-D3(BJ), and the other methods start from it. Open shells are unrestricted, and so is a singlet where that was found to lower it. The main method is ωB97M-V, whose VV10 term is added after convergence, and B2GP-PLYP is a double hybrid. Each species has the spin that is lowest in ωB97M-V, unless all three other functionals put another lower. PBE0, and r²SCAN more so, tend to spread a hole or an extra electron too widely, which makes such ions too stable. An anion counts only if it holds its electron, in ωB97M-V and at its own structure, since the energy of one that doesn't depends on the basis.", "CCSD(T)": "On BHandHLYP's determinant of the same state, in x2c-QZVPPall with diffuse s to f functions (on H, x2c-TZVPPall with diffuse s and p). The empty orbitals are cut to the natural ones with fillings over about 10⁻⁴, and MP2 adds the rest. The valence is correlated, with the outer core of groups 1 to 12 and the filled d shell of groups 13 and 14. It isn't extrapolated to a complete basis.", "shared_terms": "Every method's value includes the same spin–orbit shift, from two-component X2C with Boettger's screening, in a split-valence basis, with 30% exact and 70% non-collinear Slater exchange, whose spin part is scaled where a transition metal's spin would otherwise change. In tests that scaling itself lowered a state by up to 0.14 eV (2% of an ionisation energy), and which states had it isn't recorded. The shift can also miss much of a degenerate level's lowering, which matters most in small radicals of heavy metals. Adiabatic values and thresholds are for 0 K, with the same unscaled zero-point energies. Vertical ones have none. An affinity is positive where the anion lies below the neutral.", "neutrals_whose_search_was_refined_in_PBE0-D3(BJ)_in_dft": ["PtCl3", "PtCl2"]}, "checks_against_measurements": ["On 24 measured vertical ionisation energies of transition metals' compounds (d⁰ and d¹⁰ halides and oxides, metallocenes and two carbonyls), ωB97M-V is off by a mean of 0.22 eV (2.3%), which passes the limit of 5% that was set beforehand, as do its trends. It had no case like this one, so this counts as unchecked.", "On 23 measured adiabatic ionisation energies of transition metals' compounds (small oxides, carbonyls, Cp compounds and three monofluorides), ωB97M-V is off by a mean of 0.22 eV (2.9%), which passes the limit of 5% that was set beforehand, as do its trends. It had no case like this one, so this counts as unchecked.", "On 36 measured adiabatic electron affinities of transition metals' compounds (mostly oxides and carbonyls, with only two halides), ωB97M-V is off by a mean of 0.20 eV (9.8%), which passes the limit of 12% that was set beforehand, as do its trends. It had no case like this one, so this counts as unchecked.", "On 14 measured vertical detachment energies (two thirds of them of metal halides' closed-shell anions), ωB97M-V is off by a mean of 0.13 eV (2.7%), but that is too few to judge. It gave no value for 1 more. Its mean signed error is -2.0%, and its largest is 0.22 eV. Its differences between related molecules are 17% off, and 5 of the 5 that are clearly not zero have the right sign. The other methods' mean errors are PBE0-D3(BJ) 11.1% on 14, r²SCAN-D4 15.0% on 14, B2GP-PLYP-D3(BJ) 5.4% on 14, CCSD(T) 1.2% on 14.", "On 16 measured thresholds of dissociative ionisation (of halomethanes, three hydrides and three carbonyls), ωB97M-V is off by a mean of 0.25 eV (2.1%), which passes the limit of 3% that was set beforehand, as do its trends. It had no case like this one, so this counts as unchecked.", "Vertical affinities and the other thresholds have no check of their own."], "check_of_the_search": "120 of these molecules, of up to 25 atoms, were drawn at random and calculated again from other starts, with twice the search. Of 63 main-group ones, 59 kept their ionisation energies and adiabatic affinity within 0.05 eV (about 0.5% of an ionisation energy), and in 1 a value changed by over 0.2 eV or only one search found the ion. Of 57 with a transition metal, 54 kept their ionisation energies and adiabatic affinity within 0.05 eV (about 0.5% of an ionisation energy), and in none a value changed by over 0.2 eV or only one search found the ion.", "check_in_a_second_code": "Psi4 1.11 repeated ωB97M-V's single points for 56 small molecules drawn at random, from its own first guess and with no search for the electronic state. Of 99 adiabatic ionisation energies and affinities, 88 agree within 0.02 eV (about 0.2% of an ionisation energy, or 1% of an affinity), and 9 differ by over 0.1 eV. In 8 of those Psi4's total energies are the higher, as they would be if it stopped in a higher state. The median difference is 0.3 meV. ", "ionisation": {"vertical_ionisation_energy": {"eV": {"ωB97M-V": 10.54, "PBE0-D3(BJ)": 10.19, "r²SCAN-D4": 9.9, "B2GP-PLYP-D3(BJ)": 10.11, "CCSD(T)": 10.31}, "agreement": "They agree on its sign, and span 0.64 eV (6% of ωB97M-V's).", "of_which_eV": {"spin–orbit": 0.0}}, "adiabatic_ionisation_energy": {"eV": {"ωB97M-V": 10.1, "PBE0-D3(BJ)": 9.86, "r²SCAN-D4": 9.65, "B2GP-PLYP-D3(BJ)": 9.68, "CCSD(T)": 9.86}, "agreement": "They agree on its sign, and span 0.45 eV (4% of ωB97M-V's).", "of_which_eV": {"zero-point": 0.01, "spin–orbit": 0.02}}, "the_ion's_relaxation_from_the_neutral's_structure_in_ωB97M-V_eV": -0.47, "the_orbital_that_is_emptied_in_ωB97M-V": {"percent_on": {"Cl 3p": 56, "Pt 5d": 44}, "rms_radius_Å": 1.9, "without_that_electron_it_is_a": "triplet"}}, "attachment": {"vertical_electron_affinity": {"eV": {"ωB97M-V": 4.08, "PBE0-D3(BJ)": 3.86, "r²SCAN-D4": 3.65, "B2GP-PLYP-D3(BJ)": 3.98, "CCSD(T)": 4.07}, "agreement": "They agree on its sign, and span 0.43 eV (11% of ωB97M-V's).", "of_which_eV": {"spin–orbit": -0.15}}, "adiabatic_electron_affinity": {"eV": {"ωB97M-V": 4.27, "PBE0-D3(BJ)": 4.02, "r²SCAN-D4": 3.82, "B2GP-PLYP-D3(BJ)": 4.15, "CCSD(T)": 4.24}, "agreement": "They agree on its sign, and span 0.45 eV (11% of ωB97M-V's).", "of_which_eV": {"zero-point": 0.01, "spin–orbit": -0.12}}, "anion's_vertical_detachment_energy": {"eV": {"ωB97M-V": 4.39, "PBE0-D3(BJ)": 4.14, "r²SCAN-D4": 3.9, "B2GP-PLYP-D3(BJ)": 4.28, "CCSD(T)": 4.35}, "agreement": "They agree on its sign, and span 0.49 eV (11% of ωB97M-V's).", "of_which_eV": {"spin–orbit": -0.18}}, "the_ion's_relaxation_from_the_neutral's_structure_in_ωB97M-V_eV": -0.17, "the_extra_electron's_orbital_in_the_relaxed_anion_in_ωB97M-V": {"percent_on": {"Pt 5d": 62, "Cl 3p": 38}, "rms_radius_Å": 1.8, "without_that_electron_it_is_a": "doublet"}}, "breaking": {"a_threshold_is": "The least energy that an electron has to bring, for two parts at rest in their lowest forms. An ion can appear later than that, since no barrier or rate of breaking is calculated, and attachment happens only at the molecule's resonances, which aren't calculated either. A negative threshold means that the step gives out energy. To break a bond into neutrals or an ion pair, an electron usually has to excite the molecule first, which can take several eV more than the energy given. Only the breaks that are listed were calculated, and another, such as one within a ligand or the loss of H2 or HX, may need less.", "breaks": [{"parts": [{"species": "PtCl2", "name": "platinum dichloride", "spins": {"PtCl2": "triplet", "PtCl2⁺": "quartet", "PtCl2⁻": "doublet"}, "in_ωB97M-V_eV": {"adiabatic ionisation energy": 10.56, "adiabatic electron affinity": 3.62}}, {"species": "Cl", "name": "chlorine atom", "spins": {"Cl": "doublet", "Cl⁺": "triplet", "Cl⁻": "singlet"}, "in_ωB97M-V_eV": {"adiabatic ionisation energy": 12.99, "adiabatic electron affinity": 3.59}}], "thresholds": [{"bond dissociation energy at 0 K": "PtCl3 → PtCl2 + Cl", "eV": {"ωB97M-V": 1.83, "PBE0-D3(BJ)": 1.92, "r²SCAN-D4": 2.0, "B2GP-PLYP-D3(BJ)": 1.91, "CCSD(T)": 1.8}, "agreement": "They agree on its sign, and span 0.20 eV (11% of ωB97M-V's).", "of_which_eV": {"zero-point": -0.03, "spin–orbit": -0.05}}, {"dissociative ionisation": "e⁻ + PtCl3 → PtCl2⁺ + Cl + 2 e⁻", "eV": {"ωB97M-V": 12.39, "PBE0-D3(BJ)": 12.31, "r²SCAN-D4": 12.44, "B2GP-PLYP-D3(BJ)": 12.33, "CCSD(T)": 12.42}, "agreement": "They agree on its sign, and span 0.13 eV (1% of ωB97M-V's).", "of_which_eV": {"zero-point": -0.03, "spin–orbit": -0.01}, "dissociation_energy_of_PtCl3⁺_into_these_in_ωB97M-V_eV": 2.29}, {"dissociative ionisation": "e⁻ + PtCl3 → PtCl2 + Cl⁺ + 2 e⁻", "eV": {"ωB97M-V": 14.82, "PBE0-D3(BJ)": 14.89, "r²SCAN-D4": 15.03, "B2GP-PLYP-D3(BJ)": 14.8, "CCSD(T)": 14.7}, "agreement": "They agree on its sign, and span 0.33 eV (2% of ωB97M-V's).", "of_which_eV": {"zero-point": -0.03, "spin–orbit": -0.03}, "dissociation_energy_of_PtCl3⁺_into_these_in_ωB97M-V_eV": 4.72}, {"dissociative attachment": "e⁻ + PtCl3 → PtCl2⁻ + Cl", "eV": {"ωB97M-V": -1.79, "PBE0-D3(BJ)": -1.49, "r²SCAN-D4": -1.23, "B2GP-PLYP-D3(BJ)": -1.67, "CCSD(T)": -1.79}, "agreement": "They agree on its sign, and span 0.56 eV (31% of ωB97M-V's).", "of_which_eV": {"zero-point": -0.05, "spin–orbit": -0.11}, "dissociation_energy_of_PtCl3⁻_into_these_in_ωB97M-V_eV": 2.48}, {"dissociative attachment": "e⁻ + PtCl3 → PtCl2 + Cl⁻", "eV": {"ωB97M-V": -1.75, "PBE0-D3(BJ)": -1.6, "r²SCAN-D4": -1.57, "B2GP-PLYP-D3(BJ)": -1.6, "CCSD(T)": -1.72}, "agreement": "They agree on its sign, and span 0.18 eV (10% of ωB97M-V's).", "of_which_eV": {"zero-point": -0.03, "spin–orbit": -0.01}, "dissociation_energy_of_PtCl3⁻_into_these_in_ωB97M-V_eV": 2.52}, {"ion pair": "e⁻ + PtCl3 → PtCl2⁺ + Cl⁻ + e⁻", "eV": {"ωB97M-V": 8.81, "PBE0-D3(BJ)": 8.79, "r²SCAN-D4": 8.87, "B2GP-PLYP-D3(BJ)": 8.82, "CCSD(T)": 8.9}, "agreement": "They agree on its sign, and span 0.11 eV (1% of ωB97M-V's).", "of_which_eV": {"zero-point": -0.03, "spin–orbit": 0.03}}]}], "notes": ["In ωB97M-V the lowest dissociative ionisation here is e⁻ + PtCl3 → PtCl2⁺ + Cl + 2 e⁻, at 12.39 eV. It's the lowest in the other methods too.", "In ωB97M-V the lowest dissociative attachment here is e⁻ + PtCl3 → PtCl2⁻ + Cl, at -1.79 eV. Another is lower in PBE0-D3(BJ) and r²SCAN-D4."]}, "structures": [{"species": "PtCl3", "spin": "doublet", "⟨S²⟩_in_ωB97M-V": 0.76, "in_ωB97X-D3(BJ)": {"parts": [{"part": "Pt", "count": 1, "Hirshfeld_charge_e": 0.46, "Hirshfeld_spin": 0.59}, {"part": "Cl", "count": 2, "distances_Å": {"Pt–Cl": 2.193}, "Hirshfeld_charge_e": -0.16, "Hirshfeld_spin": 0.21}, {"part": "Cl", "count": 1, "distances_Å": {"Pt–Cl": 2.208}, "Hirshfeld_charge_e": -0.14, "Hirshfeld_spin": -0.01}], "angles_degrees": {"Cl–Pt–Cl": [94, 171]}, "zero_point_energy_eV": 0.097, "harmonic_wavenumbers_cm⁻¹": "30 118 147 413 424 425", "atoms_Å": "Pt 0.000 0.000 0.000; Cl 0.923 0.784 1.828; Cl -0.517 -1.940 0.918; Cl -0.938 -0.468 -1.927"}}, {"species": "PtCl3⁺", "spin": "singlet", "spins_relaxed": ["singlet", "triplet", "quintet"], "electronic_energies_of_other_low_spins_over_this_one_eV": {"triplet": {"ωB97M-V": 0.21, "PBE0-D3(BJ)": 0.12, "r²SCAN-D4": 0.05, "B2GP-PLYP-D3(BJ)": 0.24}}, "starts_relaxed": {"by the learned potential": 38, "by DFT": 18}, "in_ωB97X-D3(BJ)": {"parts": [{"part": "Pt", "count": 1, "Hirshfeld_charge_e": 0.6}, {"part": "Cl", "count": 3, "distances_Å": {"Pt–Cl": 2.111}, "Hirshfeld_charge_e": 0.14}], "angles_degrees": {"Cl–Pt–Cl": [120]}, "zero_point_energy_eV": 0.107, "harmonic_wavenumbers_cm⁻¹": "47 119 120 469 483 484", "atoms_Å": "Pt 0.000 0.000 0.000; Cl 0.956 1.487 1.154; Cl -0.366 -1.907 0.830; Cl -0.591 0.420 -1.983"}}, {"species": "PtCl3⁻", "spin": "singlet", "spins_relaxed": ["singlet", "triplet"], "electronic_energies_of_other_low_spins_over_this_one_eV": {"triplet": {"ωB97M-V": 0.39, "PBE0-D3(BJ)": 0.33, "r²SCAN-D4": 0.29, "B2GP-PLYP-D3(BJ)": 0.46}}, "starts_relaxed": {"by the learned potential": 32, "by DFT": 13}, "in_ωB97X-D3(BJ)": {"parts": [{"part": "Pt", "count": 1, "Hirshfeld_charge_e": 0.16}, {"part": "Cl", "count": 2, "distances_Å": {"Pt–Cl": 2.286}, "Hirshfeld_charge_e": -0.43}, {"part": "Cl", "count": 1, "distances_Å": {"Pt–Cl": 2.22}, "Hirshfeld_charge_e": -0.31}], "angles_degrees": {"Cl–Pt–Cl": [96, 168]}, "zero_point_energy_eV": 0.088, "harmonic_wavenumbers_cm⁻¹": "96 119 123 340 344 392", "atoms_Å": "Pt 0.000 0.000 0.000; Cl 1.017 0.821 1.876; Cl 0.383 -2.143 0.435; Cl -1.103 -0.348 -1.971"}}], "run_times": ["ωB97X-D3(BJ) relaxations of a neutral species, with its vibrations, and its single points in four functionals and with spin–orbit coupling, and its ions at that structure, its Hartree–Fock orbitals and its dipole in small fields, in PySCF, 3 runs (1 to 4 atoms): 20 to 1,165 s each on 4 vCPUs (AMD EPYC).", "CCSD(T) in a quadruple-zeta basis, in PySCF, 6 runs (4 atoms): 233 to 1,235 s each on 16 vCPUs (AMD EPYC).", "search over the ions' shapes, conformers and spins, with the learned potential OrbMol-v2, 2 runs (3 to 4 atoms): 13 to 28 s each on 4 vCPUs (AMD EPYC, Intel Xeon).", "ωB97X-D3(BJ) relaxations of a cation, with its vibrations, and its single points in four functionals and with spin–orbit coupling, in PySCF, 3 runs (1 to 4 atoms): 14 to 1,123 s each on 4 vCPUs (AMD EPYC, Intel Xeon).", "ωB97X-D3(BJ) relaxations of an anion, with its vibrations, and its single points in four functionals and with spin–orbit coupling, in PySCF, 3 runs (1 to 4 atoms): 13 to 1,176 s each on 4 vCPUs (AMD EPYC, Intel Xeon).", "CCSD(T) in a quadruple-zeta basis, in PySCF, 6 runs (3 atoms): 296 to 597 s each on 8 vCPUs (AMD EPYC).", "CCSD(T) in a quadruple-zeta basis, in PySCF, 3 runs (1 atoms): 6 to 10 s each on 4 vCPUs (AMD EPYC)."]}